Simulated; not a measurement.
{"formula": "Cu3AuAl2", "space_group": "I4_1/amd", "property": "relaxed structure and formation energy", "method": {"name": "r²SCAN", "program": "our DFT code", "known_error": "On alloys and other crystals with few anions or none in our tests, it missed measured formation enthalpies by 0.05 eV per atom and volumes by 1.5% on average. Its competing phases and elements may have used any of our builds. Put on one zero, their energies agreed within 0.13 meV per atom in nine of ten, but about one magnetic run in fifty ended in another state."}, "notes": ["A learned potential took the relaxation's first steps, and DFT finished it. No distortion of lower symmetry was looked for, except any that an order of spins or orbitals brings, so the crystal may be unstable against one.", "The values with spin–orbit coupling rest on a further run, with no atom moved. All the others leave it out. In our tests on six compounds, our DFT code and VASP differed by 0.01 eV per atom on average in the coupling's effect on the formation energy.", "The hull is built from a list of measured and predicted phases of these elements, in the same method. Most of those were relaxed by a learned potential and then loosely by DFT, which in a few left the potential's cell as it was.", "In our tests the cohesive energies of 22 transition metals missed by 0.4 eV per atom on average, and a compound carries its elements' errors in proportion.", "The states at the Fermi level are averaged over about 0.1 eV.", "A label such as Cu1 counts that element's sites, in the structure's order.", "The formation energy is relative to fcc Cu, fcc Au and fcc Al.", "Our list of phases has no other structure of this formula, so none was compared."], "values": {"formation_energy_eV_per_atom": -0.243, "energy_above_hull_meV_per_atom": 31, "cohesive_energy_eV_per_atom": 3.96, "band_gap_eV": 0.0, "states_at_fermi_level_per_eV_per_atom": 0.19, "unenhanced_sommerfeld_coefficient_mJ_per_K2_per_mol_of_atoms": 0.45, "density_g_per_cm3": 9.11, "volume_Å3_per_atom": 13.41, "magnetic_order": "none", "formation_energy_with_spin_orbit_eV_per_atom": -0.254, "band_gap_with_spin_orbit_eV": 0.0, "states_at_fermi_level_with_spin_orbit_per_eV_per_atom": 0.19, "dimensions_of_bonding": 3, "is_polar": false, "nearest_neighbours_Å": {"Cu–Cu": 2.52, "Cu–Al": 2.64, "Cu–Au": 2.64}, "neighbours": {"Cu1": "4 Au at 2.64 Å, 4 Al at 2.65 Å and 4 Cu at 2.77 Å [cuboctahedron]", "Cu2": "4 Cu (2 at 2.52 and 2 at 2.77 Å), 6 Al at 2.64 Å and 2 Au at 2.77 Å [cuboctahedron]", "Au": "8 Cu (4 at 2.64 and 4 at 2.77 Å) and 4 Al at 2.65 Å [cuboctahedron]", "Al": "8 Cu (6 at 2.64 and 2 at 2.65 Å), 2 Au at 2.65 Å and 2 Al at 2.76 Å [cuboctahedron]"}, "shortest_distances_of_other_pairs_Å": {"Au–Au": 3.73}, "lowest_mixture_of_other_formulas": [{"formula": "Cu3Al", "space_group": "Pmmn", "share_of_atoms": 0.4, "formation_energy_eV_per_atom": -0.199, "structure_is_from": "the Materials Project"}, {"formula": "Cu2AuAl", "space_group": "Pmmn", "share_of_atoms": 0.4, "formation_energy_eV_per_atom": -0.245, "structure_is_by_analogy": true}, {"formula": "AuAl2", "space_group": "Fm-3m", "share_of_atoms": 0.2, "formation_energy_eV_per_atom": -0.483, "structure_is_from": "the Materials Project"}], "energy_above_that_mixture_meV_per_atom": 31}, "structure": {"origin_choice": 2, "cell": {"a": 3.731, "c": 23.122}, "sites": [["Cu", "4a", 0, 0.75, 0.125], ["Cu", "8e", 0, 0.25, 0.0367], ["Au", "4b", 0, 0.25, 0.375], ["Al", "8e", 0, 0.25, 0.2061]], "relaxed_in": "r²SCAN", "before_relaxation": {"source": "a calculated one from the Alexandria database", "space_group": "I4_1/amd", "origin_choice": 2, "cell": {"a": 3.775, "c": 23.342}, "sites": [["Cu", "4a", 0, 0.75, 0.125], ["Cu", "8e", 0, 0.25, 0.0366], ["Au", "4b", 0, 0.25, 0.375], ["Al", "8e", 0, 0.25, 0.2064]]}}, "notes_on_the_results": {"notes": ["No lower state came from starting with parallel spins."]}, "run_times": {"relaxation_and_ground_state": ["The learned potential PET-MAD, first guess at the structure, which DFT may not use (12 atoms): 12 s on 4 vCPUs (AMD EPYC).", "Our DFT code, r²SCAN single point, 5 runs (12 atoms): from 8 s (200 k-points, light settings) to 34 s (675 k-points) on 4 vCPUs (Intel Xeon), summing to 83 s.", "Our DFT code, r²SCAN relaxation, 2 runs (12 atoms): 8 s (675 k-points, 4 steps) and 15 s (256 k-points, 5 steps) on 16 vCPUs.", "Our DFT code, r²SCAN single point with band energies (12 atoms, 288 k-points, bands at 152 k-points): 7 s on 16 vCPUs (AMD EPYC).", "Our DFT code, r²SCAN single point with density of states (12 atoms, 144 k-points, 1,152-point k-mesh for the density of states): 28 s on 4 vCPUs (Intel Xeon).", "Our DFT code, r²SCAN+SOC single point with density of states (12 atoms, 144 k-points, 1,152-point k-mesh for the density of states): 16 s on 16 vCPUs (AMD EPYC).", "Together these used 20 vCPU-minutes."]}}